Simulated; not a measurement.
{"formula": "KNaPb2As2", "space_group": "P3m1", "property": "refractive index and optical absorption", "method": {"name": "r²SCAN+rVV10 by independent particles, moved to HSE06's gap, without excitons, local fields, phonons or spin–orbit coupling", "program": "dft", "known_error": "In our test on PbTe, whose gap spin–orbit coupling nearly closes, this method falsely made it a solar cell of 28% efficiency."}, "notes": ["The onsets share the error of HSE06's gap. In our tests on 56 compounds of Tl, Pb or Bi, HSE06 without spin–orbit coupling missed the measured gap by 0.5 eV on average, and was usually too wide.", "Coordinates of k are in the reciprocal axes of the conventional cell.", "The remaining notes are on the crystal's structure and ground state.", "The ground state's two gaps alone don't show whether spin–orbit coupling has inverted the bands.", "Without spin–orbit coupling, the gap in r²SCAN+rVV10 of a compound of Pb, Bi or Po can be far wider than the real one, as it is in PbTe and Bi₂Te₃.", "With spin–orbit coupling a gap in r²SCAN+rVV10 is usually too narrow, unless the bands are inverted, so it needn't be nearer the real one than the gap without."], "caution": "Some of these results are doubtful; see the notes after them.", "structure": {"cell": {"a": 4.234, "c": 11.655}, "sites": [["K", "1a", 0, 0, 0], ["Na", "1b", "1/3", "2/3", 0.4968], ["Pb", "1c", "2/3", "1/3", 0.2971], ["Pb", "1c", "2/3", "1/3", 0.7618], ["As", "1a", 0, 0, 0.642], ["As", "1b", "1/3", "2/3", 0.179]], "relaxed_in": "r²SCAN+rVV10", "starting_structure": "a calculated one from the Open Quantum Materials Database"}, "values": {"refractive_index_at_long_wavelengths": 3.45, "electronic_permittivity": 11.9, "refractive_index_at_589_nm": 4.32, "refractive_index_at_589_nm_by_polarisation": {"across c": 4.68, "along c": 3.52}, "birefringence_at_long_wavelengths": 0.364, "birefringence_at_589_nm": 1.161, "abbe_number": null, "onset_of_direct_absorption_at_1_per_μm_eV": 0.79, "onset_above_band_gap_eV": 0.24, "onset_of_direct_absorption_at_10_per_μm_eV": 1.76, "direct_absorption_at_589_nm_per_μm": 22, "efficiency_of_an_ideal_solar_cell_0.5_μm_thick_by_direct_absorption_percent": 13.8}, "ground_state": {"method": "r²SCAN+rVV10", "program": "dft", "energy_above_hull_meV_per_atom": 2, "magnetic_order": "none"}, "notes_on_the_results": {"notes": ["Spin–orbit coupling takes much of HSE06's least direct gap, so this spectrum, which lacks it, may be far from the real one.", "Every transition is moved up by 0.08 eV, which makes the least direct gap 0.79 eV, as in HSE06. The band gap in HSE06 is 0.55 eV, and without phonons nothing is absorbed between the two.", "The transition across r²SCAN+rVV10's least direct gap, at a point near k = (0.05, 0, 0), is allowed: its Kane energy 2|p|²/m is 2.03 eV, as a mean over polarisations (1.4 across c and 3.2 along c).", "Up to 8 eV, the mean ε₂, smoothed by 0.1 eV, has peaks of 2.0 at 0.9 eV, 15 at 2.6 eV, 14 at 3.5 eV and 14 at 3.9 eV.", "Light of 589 nm lies above the direct gap, so the index there is the real part of a complex one, which we haven't tested and which can change fast with the wavelength. The mean index doesn't rise from 656 nm to 486, where it is 4.07 and 3.87, so it has no Abbe number.", "Sunlight (AM1.5G) offers 65.0 mA/cm² above the band gap of 0.55 eV, of which a film 500 nm thick on a mirror, with no reflection at its front, absorbs 53.9 by direct transitions. With only the radiative loss of a perfect absorber with that gap, a film's efficiency would be 13.8%.", "Spin–orbit coupling, which is left out, narrows the least direct gap by 0.40 eV, and may move the onsets by as much. A solar cell's efficiency could be far from this one.", "Spin–orbit coupling may invert these bands, which would make this spectrum's edge false."]}, "run_times": {"this_property": ["HSE06 single point with band energies (6 atoms, 144 k-points, bands at 5 k-points): 89 s on 16 vCPUs (Intel Xeon).", "r²SCAN+rVV10 single point with independent-particle optics (6 atoms, 225 k-points, 71 bands, k·p interpolation between the k-points): 56 s on 4 vCPUs (Intel Xeon).", "r²SCAN+rVV10 single point with independent-particle optics (6 atoms, 225 k-points, 1 k-point for the optics, 11 empty bands): 38 s on 4 vCPUs (Intel Xeon).", "Together these used 30 vCPU-minutes."]}}